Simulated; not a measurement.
{"formula": "Rh6Zn5In", "space_group": "Immm", "property": "Bader charges", "method": {"name": "r²SCAN, with Bader's analysis of the density", "program": "our DFT code", "known_error": "In our tests on over 100 crystals, our DFT code's and VASP's mean charges of an element differed by 0.01 e in the median, and by about 0.3 e at most, in perchlorates, where our DFT code's match a calculation with all the electrons."}, "notes": ["Sites are numbered by element in the order of the structure's list, and are given only where an element's atoms differ by 0.05 e or more.", "A Bader charge is not an oxidation state: in a salt it's usually smaller, and in an alloy it also counts how the atoms share the space.", "Our own script averages the atoms' charges, and gives any maximum of the density on a bond between two like atoms of a non-metal or metalloid to those atoms.", "Electrons between the atoms, as in an electride, count as an atom's unless the density has a maximum there."], "structure": {"cell": {"a": 4.277, "b": 6.057, "c": 12.816}, "sites": [["Rh", "4g", 0, 0.238, 0], ["Rh", "8l", 0, 0.2561, 0.3297], ["Zn", "2b", 0, 0.5, 0.5], ["Zn", "4i", 0, 0, 0.1681], ["Zn", "4j", 0.5, 0, 0.335], ["In", "2c", 0.5, 0.5, 0]], "relaxed_in": "r²SCAN", "starting_structure": "a calculated one from the Alexandria database"}, "values": {"mean_charges_e": {"Rh": -0.51, "Zn": 0.46, "In": 0.73}, "charges_of_unlike_sites_e": {"Rh1": -0.54, "Rh2": -0.49}, "mean_basin_volumes_Å3": {"Rh": 16.5, "Zn": 10.7, "In": 13.5}}, "ground_state": {"method": "r²SCAN", "program": "our DFT code", "energy_above_hull_meV_per_atom": 4, "magnetic_order": "none"}, "run_times": {"this_property": ["Our DFT code, r²SCAN single point with Bader charges (12 atoms, 540 k-points): 43 s on 4 vCPUs (AMD EPYC)."]}}